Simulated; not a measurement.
{"formula": "DyOs2Si2", "space_group": "I4/mmm", "property": "vacancy", "of": {"defect": "Os vacancy", "charge": 0}, "method": {"name": "r²SCAN supercell, relaxed in a fixed cell", "program": "our DFT code", "known_error": "In 25 pure metals the vacancy's energy was 0.3 eV from the measured one on average and up to 1.1 eV off; no alloy or metallic compound was checked, and of magnetic compounds only two oxides, whose O vacancies were 0.3 and 0.9 eV too high."}, "notes": ["It is in a supercell of 50 atoms that repeats every 9.3 Å.", "The 4f electrons of Dy are held in the core, so their moments are left out, and their number can't change beside a vacancy.", "In the compound the chemical potential of Os is at most its element's, and wherever it is lower, the vacancy costs less by as much.", "The values leave out spin–orbit coupling.", "The remaining notes are on the crystal's structure and ground state.", "Dy is calculated as trivalent, with its 4f electrons held in the core, so their moment and levels are left out. Its PAW file is pslibrary's, regenerated with an added f projector that was set by agreement with VASP.", "The ground state's values with spin–orbit coupling are our DFT code's without it, plus the changes that VASP finds in r²SCAN, since our DFT code can't add it with our PAW files that hold 4f electrons in the core."], "values": {"formation_energy_with_its_atom_put_in_its_element_eV": 1.95, "the_same_with_no_atom_moved_eV": 2.06, "element_as": "hcp Os (space group P6_3/mmc)", "change_of_net_moment_without_4f_moments_muB": 0.0}, "structure": {"cell": {"a": 4.157, "c": 9.605}, "sites": [["Dy", "2a", 0, 0, 0], ["Os", "4d", 0, 0.5, 0.25], ["Si", "4e", 0, 0, 0.3711]], "relaxed_in": "r²SCAN", "starting_structure": "a calculated one from the Materials Project"}, "ground_state": {"method": "r²SCAN", "program": "our DFT code", "energy_above_hull_meV_per_atom": 0, "magnetic_order_without_4f_moments": "none"}, "notes_on_the_results": {"notes": ["Relaxing moves the nearest atoms: 4 Si by 0.09 Å inwards.", "A learned potential (PET-OMat) gave DFT its first guess, and found no other low minimum by pushing the atoms around this vacancy."]}, "run_times": {"this_property": ["The learned potential PET-OMat, relaxations of a supercell with a vacancy (49 atoms, 1 defect position): 44 s on 16 vCPUs (AMD EPYC).", "Our DFT code, r²SCAN relaxation in a fixed cell, 2 runs (3×3×3 k-mesh): 73 s (50 atoms, 4 steps) and 83 s (49 atoms, 5 steps) on 16 vCPUs (Intel Xeon).", "Our DFT code, r²SCAN single point, 5 runs: from 34 s (5 atoms, 2,000 k-points) to 7.0 min (49 atoms, 200 k-points) on 16 vCPUs (Intel Xeon), summing to 12 min.", "Our DFT code, r²SCAN single point (5 atoms, 270 k-points): 14 s on 4 vCPUs (Intel Xeon).", "Together these used 4.1 vCPU-hours.", "Its runs, timed or not, include those on the perfect crystal, but not any shared ones behind its element's energy."]}}